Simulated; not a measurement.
{"formula": "Zr4AuC2Sb", "space_group": "P-6m2", "property": "Bader charges", "method": {"name": "r²SCAN, with Bader's analysis of the density", "program": "our DFT code", "known_error": "In our tests on over 100 crystals, our DFT code's and VASP's mean charges of an element differed by 0.01 e in the median, and by about 0.3 e at most, in perchlorates, where our DFT code's match a calculation with all the electrons."}, "notes": ["Sites are numbered by element in the order of the structure's list, and are given only where an element's atoms differ by 0.05 e or more.", "A Bader charge is not an oxidation state: in a salt it's usually smaller, and in an alloy it also counts how the atoms share the space.", "Our own script averages the atoms' charges, and gives any maximum of the density on a bond between two like atoms of a non-metal or metalloid to those atoms.", "Electrons between the atoms, as in an electride, count as an atom's unless the density has a maximum there.", "The values leave out spin–orbit coupling."], "structure": {"cell": {"a": 3.388, "c": 14.075}, "sites": [["Zr", "2g", 0, 0, 0.3356], ["Zr", "2h", "1/3", "2/3", 0.1568], ["Au", "1a", 0, 0, 0], ["C", "2i", "2/3", "1/3", 0.2471], ["Sb", "1d", "1/3", "2/3", 0.5]], "relaxed_in": "r²SCAN", "starting_structure": "a calculated one from the Open Quantum Materials Database"}, "values": {"mean_charges_e": {"Zr": 1.69, "Au": -1.35, "C": -2.19, "Sb": -1.04}, "charges_of_unlike_sites_e": {"Zr1": 1.62, "Zr2": 1.76}, "mean_basin_volumes_Å3": {"Zr": 13.7, "Au": 27.0, "C": 15.1, "Sb": 28.2}}, "ground_state": {"method": "r²SCAN", "program": "our DFT code", "energy_above_hull_meV_per_atom": 64, "magnetic_order": "none"}, "run_times": {"this_property": ["Our DFT code, r²SCAN single point with Bader charges (8 atoms, 900 k-points): 32 s on 4 vCPUs (Intel Xeon)."]}}